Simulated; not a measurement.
{"material": "In₂Se₃-tet on ZrS₃", "family": "stacked monolayers of unlike semiconductors", "design": {"first": "ZrS3", "second": "In2Se3-tet"}, "what": "The band offsets of one monolayer on another. The barrier for an electron is the second sheet's conduction edge less the first's, and for a hole the first's valence edge less the second's. Where a sheet's two faces are of different elements, the one named last faces the other sheet. A polar sheet's free structure may be given either way up. No sheet's stability was tested. Structures are Cartesian, in Å.", "method": "Each free sheet is relaxed in r²SCAN+rVV10 within its structure type, after a rough relaxation in PBEsol. Its band edges against the vacuum are HSE06's, with r²SCAN's shift by spin–orbit coupling. A slightly strained common cell, relaxed in r²SCAN+rVV10, adds the dipole that joining makes. It stands for a twisted or incommensurate stack, on which the spacing and binding depend. The sheets' mixing of states and screening of each other are left out, as are excitons, and an alloy is one ordered cell. All is in VASP, without spin polarisation.", "check_against_measurements": {"summary": "No barrier for electrons was scored against a measurement in this family. Five between dichalcogenides of Mo, W or Pt were missed by 0.07 eV on average (Baranowski 2017, Li 2021, Catanzaro 2023, Zhao 2024, Zhang 2025). The one that was found for another sheet, from MoS₂ into BN, is converted from two measurements for holes that disagree (Xing 2020, Huberich 2026), and the calculation is 1.3 eV under their mean. The barrier for holes failed its check, mostly through doubtful measurements that it missed by up to 2.8 eV, as from WSe₂ into SnS₂ (Zribi 2019). It was 0.4 to 0.5 eV too small into BN from three dichalcogenides (Ulstrup 2019, Sushko 2020, Magorrian 2022), and 0.4 too large from MoSe₂ into PbI₂ (Xiao 2020). From WS₂ into GaS it is 0.97 eV, against 0.58 for stoichiometric GaS and 0.92 for a sulphur-poor film (Lu 2021). The least change below is a guess from those misses. No binding energy was checked.", "properties": {"barrier for electrons": {"bar": "unchecked", "least_change_taken_as_resolved": "0.6 eV"}}, "failed": {"barrier for holes": "an error in a change of 1.12 eV, against a bar of 0.35 and 1.07 for predicting no change, mostly through three doubtful measurements among nine"}}, "first": {"name": "ZrS3", "formula": "ZrS3", "structure_type": "chains of trigonal prisms, like ZrSe₃", "edges_against_the_facing_vacuum_eV": {"r2SCAN": {"valence": -6.283, "conduction": -4.78}, "HSE06": {"valence": -6.617, "conduction": -4.6}, "HSE06_with_spin_orbit_shift": {"valence": -6.613, "conduction": -4.6}}, "edges_in_this_cell's_zone": ["0.24 Å⁻¹ from Γ", "Γ"], "gap_eV": 2.013, "least_direct_gap_eV": 2.033, "vacuum_rise_from_far_to_facing_side_eV": -0.0, "before_relaxing": {"symbols": ["Zr", "Zr", "S", "S", "S", "S", "S", "S"], "cell": [[3.676942, 0.0, 0.0], [0.0, 5.219255, 0.0], [0.0, 0.0, 19.914611]], "positions": [[2.757707, 0.743109, 11.330891], [0.919236, 3.323566, 8.58372], [0.919236, 4.903999, 12.865038], [0.919236, 0.728393, 9.471279], [2.757707, 3.338282, 10.443332], [0.919236, 1.761316, 12.914611], [2.757707, 2.305359, 7.0], [2.757707, 4.381931, 7.049573]]}, "relaxed": {"symbols": ["Zr", "Zr", "S", "S", "S", "S", "S", "S"], "cell": [[3.635424, 0.0, 0.0], [0.0, 5.155382, 0.0], [0.0, 0.0, 19.916545]], "positions": [[2.726569, 0.718008, 11.340712], [0.908857, 3.298899, 8.575833], [0.908857, 4.837023, 12.907882], [0.908857, 0.720564, 9.472277], [2.726569, 3.296344, 10.444268], [0.908857, 1.74495, 12.916545], [2.726569, 2.271957, 7.0], [2.726569, 4.335267, 7.008663]]}}, "second": {"name": "In2Se3-tet", "formula": "In2Se3", "structure_type": "the polar α form, whose octahedral In is nearer the other sheet for oct, and whose tetrahedral In for tet", "edges_against_the_facing_vacuum_eV": {"r2SCAN": {"valence": -5.31, "conduction": -4.104}, "HSE06": {"valence": -5.556, "conduction": -3.999}, "HSE06_with_spin_orbit_shift": {"valence": -5.501, "conduction": -3.997}}, "edges_in_this_cell's_zone": ["Γ", "Γ"], "gap_eV": 1.504, "least_direct_gap_eV": 1.504, "vacuum_rise_from_far_to_facing_side_eV": -1.433, "before_relaxing": {"symbols": ["Se", "In", "Se", "In", "Se"], "cell": [[4.0348, 0.0, 0.0], [-2.0174, 3.494239, 0.0], [0.0, 0.0, 20.217328]], "positions": [[0.0, 0.0, 7.0], [0.0, 2.329493, 8.199109], [0.0, 2.329493, 10.819109], [2.0174, 1.164746, 12.018218], [0.0, 0.0, 13.217328]]}, "relaxed": {"symbols": ["Se", "In", "Se", "In", "Se"], "cell": [[4.032916, 0.0, 0.0], [-2.016458, 3.492607, 0.0], [0.0, 0.0, 20.744168]], "positions": [[0.0, 0.0, 7.0], [-0.0, 2.328405, 8.237844], [-0.0, 2.328405, 10.748834], [2.016458, 1.164202, 12.42927], [0.0, 0.0, 13.744168]]}}, "alignment": "type II, with electrons in ZrS₃ and holes in In₂Se₃-tet, 0.90 eV apart", "barriers_from_first_into_second_eV": {"electron": 0.607, "hole": -1.116}, "stack": {"principal_strains": [[0.0248, -0.0074], [0.0076, -0.023]], "spacing_A": 3.44, "rigid_binding_meV_per_A2": 13.85, "rise_of_second_sheet_by_the_dipole_eV": 0.004, "before_relaxing": {"symbols": ["Zr", "Zr", "S", "S", "S", "S", "S", "S", "Zr", "Zr", "S", "S", "S", "S", "S", "S", "Zr", "Zr", "S", "S", "S", "S", "S", "S", "Zr", "Zr", "S", "S", "S", "S", "S", "S", "Zr", "Zr", "S", "S", "S", "S", "S", "S", "Zr", "Zr", "S", "S", "S", "S", "S", "S", "Zr", "Zr", "S", "S", "S", "S", "S", "S", "Zr", "Zr", "S", "S", "S", "S", "S", "S", "Se", "In", "Se", "In", "Se", "Se", "In", "Se", "In", "Se", "Se", "In", "Se", "In", "Se", "Se", "In", "Se", "In", "Se", "Se", "In", "Se", "In", "Se", "Se", "In", "Se", "In", "Se", "Se", "In", "Se", "In", "Se", "Se", "In", "Se", "In", "Se", "Se", "In", "Se", "In", "Se", "Se", "In", "Se", "In", "Se", "Se", "In", "Se", "In", "Se"], "cell": [[10.491967, 0.0, 0.0], [0.387543, 14.536124, 0.0], [0.0, 0.0, 29.999713]], "positions": [[0.94862, 8.176569, 11.340712], [3.62331, 9.993584, 8.575833], [5.188466, 9.993584, 12.907882], [0.999663, 9.993584, 9.472277], [3.572268, 8.176569, 10.444268], [2.042052, 9.993584, 12.916545], [2.529878, 8.176569, 7.0], [4.629449, 8.176569, 7.008663], [6.194603, 8.176569, 11.340712], [8.869294, 9.993584, 8.575833], [10.434449, 9.993584, 12.907882], [6.245647, 9.993584, 9.472277], [8.818251, 8.176569, 10.444268], [7.288035, 9.993584, 12.916545], [7.775861, 8.176569, 7.0], [9.875432, 8.176569, 7.008663], [0.851734, 4.542538, 11.340712], [3.526425, 6.359553, 8.575833], [5.09158, 6.359553, 12.907882], [0.902778, 6.359553, 9.472277], [3.475382, 4.542538, 10.444268], [1.945166, 6.359553, 12.916545], [2.432992, 4.542538, 7.0], [4.532563, 4.542538, 7.008663], [6.097717, 4.542538, 11.340712], [8.772408, 6.359553, 8.575833], [10.337563, 6.359553, 12.907882], [6.148761, 6.359553, 9.472277], [8.721365, 4.542538, 10.444268], [7.19115, 6.359553, 12.916545], [7.678975, 4.542538, 7.0], [9.778546, 4.542538, 7.008663], [0.754848, 0.908507, 11.340712], [3.429539, 2.725522, 8.575833], [4.994694, 2.725522, 12.907882], [0.805892, 2.725522, 9.472277], [3.378496, 0.908507, 10.444268], [1.84828, 2.725522, 12.916545], [2.336106, 0.908507, 7.0], [4.435677, 0.908507, 7.008663], [6.000831, 0.908507, 11.340712], [8.675522, 2.725522, 8.575833], [10.240677, 2.725522, 12.907882], [6.051875, 2.725522, 9.472277], [8.624479, 0.908507, 10.444268], [7.094264, 2.725522, 12.916545], [7.582089, 0.908507, 7.0], [9.68166, 0.908507, 7.008663], [1.045505, 11.8106, 11.340712], [3.720196, 13.627615, 8.575833], [5.285351, 13.627615, 12.907882], [1.096549, 13.627615, 9.472277], [3.669153, 11.8106, 10.444268], [2.138938, 13.627615, 12.916545], [2.626764, 11.8106, 7.0], [4.726335, 11.8106, 7.008663], [6.291489, 11.8106, 11.340712], [8.96618, 13.627615, 8.575833], [10.531335, 13.627615, 12.907882], [6.342533, 13.627615, 9.472277], [8.915137, 11.8106, 10.444268], [7.384921, 13.627615, 12.916545], [7.872747, 11.8106, 7.0], [9.972318, 11.8106, 7.008663], [8.257602, 12.063193, 16.255545], [7.563007, 9.860749, 17.493389], [7.563007, 9.860749, 20.004379], [6.02029, 11.622704, 21.684815], [8.257602, 12.063193, 22.999713], [9.105724, 8.098795, 16.255545], [8.411128, 5.896352, 17.493389], [8.411128, 5.896352, 20.004379], [6.868411, 7.658307, 21.684815], [9.105724, 8.098795, 22.999713], [9.953845, 4.134398, 16.255545], [9.25925, 1.931954, 17.493389], [9.25925, 1.931954, 20.004379], [7.716533, 3.693909, 21.684815], [9.953845, 4.134398, 22.999713], [4.477573, 13.384658, 16.255545], [3.782977, 11.182215, 17.493389], [3.782977, 11.182215, 20.004379], [2.240261, 12.94417, 21.684815], [4.477573, 13.384658, 22.999713], [5.325694, 9.420261, 16.255545], [4.631099, 7.217817, 17.493389], [4.631099, 7.217817, 20.004379], [3.088382, 8.979773, 21.684815], [5.325694, 9.420261, 22.999713], [6.173816, 5.455863, 16.255545], [5.47922, 3.25342, 17.493389], [5.47922, 3.25342, 20.004379], [3.936503, 5.015375, 21.684815], [6.173816, 5.455863, 22.999713], [7.021937, 1.491466, 16.255545], [6.714885, 13.825147, 17.493389], [6.714885, 13.825147, 20.004379], [4.784625, 1.050978, 21.684815], [7.021937, 1.491466, 22.999713], [1.545665, 10.741727, 16.255545], [0.851069, 8.539283, 17.493389], [0.851069, 8.539283, 20.004379], [9.800319, 10.301238, 21.684815], [1.545665, 10.741727, 22.999713], [2.393786, 6.777329, 16.255545], [1.699191, 4.574886, 17.493389], [1.699191, 4.574886, 20.004379], [10.648441, 6.336841, 21.684815], [2.393786, 6.777329, 22.999713], [3.241908, 2.812932, 16.255545], [2.547312, 0.610488, 17.493389], [2.547312, 0.610488, 20.004379], [1.004596, 2.372443, 21.684815], [3.241908, 2.812932, 22.999713], [0.31, 0.17, 16.255545], [10.494915, 12.503681, 17.493389], [10.494915, 12.503681, 20.004379], [8.952198, 14.265636, 21.684815], [0.31, 0.17, 22.999713]]}, "relaxed": {"symbols": ["Zr", "Zr", "S", "S", "S", "S", "S", "S", "Zr", "Zr", "S", "S", "S", "S", "S", "S", "Zr", "Zr", "S", "S", "S", "S", "S", "S", "Zr", "Zr", "S", "S", "S", "S", "S", "S", "Zr", "Zr", "S", "S", "S", "S", "S", "S", "Zr", "Zr", "S", "S", "S", "S", "S", "S", "Zr", "Zr", "S", "S", "S", "S", "S", "S", "Zr", "Zr", "S", "S", "S", "S", "S", "S", "Se", "In", "Se", "In", "Se", "Se", "In", "Se", "In", "Se", "Se", "In", "Se", "In", "Se", "Se", "In", "Se", "In", "Se", "Se", "In", "Se", "In", "Se", "Se", "In", "Se", "In", "Se", "Se", "In", "Se", "In", "Se", "Se", "In", "Se", "In", "Se", "Se", "In", "Se", "In", "Se", "Se", "In", "Se", "In", "Se", "Se", "In", "Se", "In", "Se"], "cell": [[10.491967, 0.0, 0.0], [0.387543, 14.536124, 0.0], [0.0, 0.0, 30.11342]], "positions": [[0.942959, 8.172693, 11.30432], [3.623262, 9.992602, 8.574716], [5.199473, 10.030654, 12.845649], [0.998824, 9.993818, 9.446274], [3.574328, 8.174138, 10.439243], [2.034213, 9.952294, 12.870122], [2.546235, 8.201342, 7.000383], [4.608992, 8.150521, 7.00766], [6.198852, 8.179101, 11.308248], [8.869315, 9.992698, 8.573697], [10.463296, 10.018738, 12.893052], [6.250058, 9.994792, 9.445092], [8.819278, 8.175358, 10.442722], [7.261726, 9.968042, 12.91277], [7.792014, 8.201284, 7.0], [9.855022, 8.150426, 7.007449], [0.843552, 4.536815, 11.304715], [3.526544, 6.35824, 8.574656], [5.114808, 6.390084, 12.886495], [0.899976, 6.358004, 9.444568], [3.476772, 4.539516, 10.441376], [1.938698, 6.323131, 12.844868], [2.449346, 4.567109, 7.000403], [4.512185, 4.516508, 7.007585], [6.096834, 4.547292, 11.310862], [8.772463, 6.35884, 8.573927], [10.367732, 6.380307, 12.89949], [6.149216, 6.361603, 9.447543], [8.721446, 4.541701, 10.441142], [7.17855, 6.339762, 12.88883], [7.695163, 4.567181, 7.000506], [9.758009, 4.516245, 7.007911], [0.75918, 0.901987, 11.311024], [3.429723, 2.724397, 8.574693], [5.026216, 2.745858, 12.892899], [0.806898, 2.721866, 9.447054], [3.381315, 0.907084, 10.442282], [1.825979, 2.70218, 12.890347], [2.352321, 0.933068, 7.000287], [4.415214, 0.882466, 7.007766], [6.00921, 0.912331, 11.307103], [8.675462, 2.72443, 8.575088], [10.254579, 2.731926, 12.874606], [6.051679, 2.729089, 9.447909], [8.627933, 0.905846, 10.440867], [7.089841, 2.717093, 12.876166], [7.598479, 0.933416, 7.000685], [9.661291, 0.882372, 7.008034], [1.052349, 11.805446, 11.31108], [3.719906, 13.626825, 8.574894], [5.303209, 13.654345, 12.850862], [1.098674, 13.625219, 9.44852], [3.672651, 11.809443, 10.440243], [2.117498, 13.601651, 12.909715], [2.643029, 11.835372, 7.000337], [4.705749, 11.784841, 7.007908], [6.305147, 11.812705, 11.305246], [8.966129, 13.626347, 8.574686], [10.546359, 13.639821, 12.871004], [6.346104, 13.630484, 9.445495], [8.919764, 11.807667, 10.442534], [7.366418, 13.613696, 12.902911], [7.889208, 11.835595, 7.000204], [9.952086, 11.784607, 7.007558], [8.246862, 12.062404, 16.306803], [7.58955, 9.850944, 17.575131], [7.554753, 9.864008, 20.087369], [6.011133, 11.628651, 21.781909], [8.26828, 12.060033, 23.108256], [9.094183, 8.10363, 16.299127], [8.433585, 5.896191, 17.574005], [8.400331, 5.901702, 20.086727], [6.857714, 7.66259, 21.781119], [9.114178, 8.09527, 23.110402], [9.943459, 4.145389, 16.311085], [9.273946, 1.932128, 17.572718], [9.248007, 1.93817, 20.084876], [7.705601, 3.698526, 21.784788], [9.965159, 4.130422, 23.108178], [4.460805, 13.385506, 16.329548], [3.800958, 11.177333, 17.586438], [3.771792, 11.182392, 20.095077], [2.228613, 12.949371, 21.780135], [4.486743, 13.382981, 23.108704], [5.31513, 9.418003, 16.337149], [4.652397, 7.204963, 17.588229], [4.621379, 7.221154, 20.096322], [3.076906, 8.986792, 21.786086], [5.336849, 9.418552, 23.110748], [6.162678, 5.451881, 16.329035], [5.494893, 3.242396, 17.582136], [5.471571, 3.25559, 20.092718], [3.927363, 5.021113, 21.783919], [6.185387, 5.452985, 23.11342], [7.006445, 1.48656, 16.32033], [6.732586, 13.810599, 17.577097], [6.704906, 13.827131, 20.088437], [4.774502, 1.058637, 21.783641], [7.033847, 1.486203, 23.110719], [1.532386, 10.757024, 16.33005], [0.859716, 8.538017, 17.57783], [0.836898, 8.544842, 20.089447], [9.788872, 10.304986, 21.779926], [1.554509, 10.740562, 23.109576], [2.384965, 6.78986, 16.335494], [1.715641, 4.566888, 17.578236], [1.68882, 4.578164, 20.089264], [10.635457, 6.342396, 21.778938], [2.402464, 6.775691, 23.109932], [3.233711, 2.817393, 16.324812], [2.56238, 0.606392, 17.583522], [2.536804, 0.614277, 20.091977], [0.993296, 2.374348, 21.78083], [3.250348, 2.81108, 23.111222], [0.300953, 0.185058, 16.320629], [10.505046, 12.504619, 17.575946], [10.481974, 12.511422, 20.087623], [8.940688, 14.27084, 21.776209], [0.31837, 0.16614, 23.10845]]}}, "run_times": ["r²SCAN+rVV10 relaxation of a free sheet in VASP, on 9×6 k-points (8 atoms): 1,529 s on 16 vCPUs (AMD EPYC).", "r²SCAN and HSE06 bands of a free sheet in VASP, on 14×10 k-points (8 atoms): 818 s on 60 vCPUs (Intel Xeon).", "r²SCAN bands of a free sheet with spin–orbit coupling in VASP, on 14×10 k-points (8 atoms): 204 s on 60 vCPUs (Intel Xeon).", "r²SCAN+rVV10 relaxation of a free sheet in VASP, on 8×8 k-points (5 atoms): 721 s on 16 vCPUs (AMD EPYC).", "r²SCAN and HSE06 bands of a free sheet in VASP, on 12×12 k-points (5 atoms): 525 s on 16 vCPUs (Intel Xeon).", "r²SCAN bands of a free sheet with spin–orbit coupling in VASP, on 24×24 k-points (5 atoms): 746 s on 16 vCPUs (AMD EPYC).", "r²SCAN+rVV10 search for the stack's spacing in VASP, on 2×2 k-points (119 atoms): 5,941 s on 60 vCPUs (AMD EPYC).", "r²SCAN+rVV10 relaxation of the stack in VASP, on 2×2 k-points, 2 runs (119 atoms): 1,976 to 5,390 s each on 60 vCPUs (AMD EPYC).", "r²SCAN+rVV10 energy and dipole of the stack in VASP, on 2×2 k-points (119 atoms): 1,867 s on 60 vCPUs (AMD EPYC).", "r²SCAN+rVV10 energy and dipole of the stack's lower sheet in VASP, on 2×2 k-points (64 atoms): 942 s on 60 vCPUs (AMD EPYC).", "r²SCAN+rVV10 energy and dipole of the stack's upper sheet in VASP, on 2×2 k-points (55 atoms): 953 s on 60 vCPUs (Intel Xeon)."]}